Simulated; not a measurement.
{"formula": "Ba3Sr3Ag2In", "space_group": "P-62m", "property": "Bader charges", "method": {"name": "r²SCAN, with Bader's analysis of the density", "program": "our DFT code", "known_error": "In our tests on over 100 crystals, our DFT code's and VASP's mean charges of an element differed by 0.01 e in the median, and by about 0.3 e at most, in perchlorates, where our DFT code's match a calculation with all the electrons."}, "notes": ["A Bader charge is not an oxidation state: in a salt it's usually smaller, and in an alloy it also counts how the atoms share the space.", "Our own script averages the atoms' charges, and gives any maximum of the density on a bond between two like atoms of a non-metal or metalloid to those atoms.", "Electrons between the atoms, as in an electride, count as an atom's unless the density has a maximum there."], "caution": "The crystal's structure or ground state is in some doubt; see the notes after the results.", "structure": {"cell": {"a": 8.823, "c": 5.507}, "sites": [["Ba", "3f", 0.4084, 0, 0], ["Sr", "3g", 0.7413, 0, 0.5], ["Ag", "2d", "1/3", "2/3", 0.5], ["In", "1a", 0, 0, 0]], "relaxed_in": "r²SCAN", "starting_structure": "a calculated one from the Alexandria database"}, "values": {"mean_charges_e": {"Ba": 0.96, "Sr": 1.13, "Ag": -1.83, "In": -2.63}, "mean_basin_volumes_Å3": {"Ba": 37.8, "Sr": 26.7, "Ag": 54.8, "In": 68.1}}, "ground_state": {"method": "r²SCAN", "program": "our DFT code", "energy_above_hull_meV_per_atom": 51, "magnetic_order": "ferromagnetic", "kind_of_order_is_decided_in_this_method": false}, "notes_on_the_results": {"notes": ["The remaining notes are on the crystal's structure and ground state.", "The magnetic order is undecided, since the lowest states are too close to rank with confidence. DFT often gives a metal weak moments that the real one lacks, so this one's may not be real."]}, "run_times": {"this_property": ["Our DFT code, r²SCAN single point with Bader charges, 2 runs (9 atoms, 324 k-points, spin-polarised): 57 to 72 s each on 16 vCPUs (AMD EPYC)."]}}